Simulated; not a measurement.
{"formula": "CdZnO2", "space_group": "Pna2_1", "property": "point defect", "of": {"defect": "F on O's site", "site": ["O", "4a", 0.0614, 0.6076, 0.3634]}, "method": {"name": "HSE06 supercell at one k-point, with the atoms held where r²SCAN left them after a search in PBEsol, and corrected for its size", "program": "VASP 6.6.1, with our DFT code for the band gap and the permittivities, and pydefect 0.10.1 for the correction"}, "notes": ["Only the nearest neighbours are listed, so longer bonds may be left out.", "A shallow level's depth isn't the hybrid's own, since the model takes its mass and permittivity from the study in r²SCAN.", "The remaining notes are on the crystal's structure and ground state.", "The gap of an oxide of Zn, Cd, In or tetravalent Sn in r²SCAN is often half the real one."], "caution": "Some of these results are doubtful; see the notes after them.", "values": {"host_band_gap_eV": 1.6, "stable_charges": [1, 0], "transition_levels": [{"charges": "+1/0", "above_valence_band_eV": 1.58, "below_conduction_band_eV": 0.02, "kind": "shallow donor"}]}, "structure": {"cell": {"a": 5.896, "b": 6.891, "c": 5.452}, "sites": [["Cd", "4a", 0.0898, 0.1229, 0], ["Zn", "4a", 0.0765, 0.6266, 0.0028], ["O", "4a", 0.0614, 0.6076, 0.3634], ["O", "4a", 0.1004, 0.1423, 0.4069]], "relaxed_in": "r²SCAN", "starting_structure": "a calculated one from the Alexandria database"}, "ground_state": {"method": "r²SCAN", "program": "our DFT code", "energy_above_hull_meV_per_atom": 41, "magnetic_order": "none"}, "notes_on_the_results": {"notes": ["Charges from +1 to −1 were calculated, in a supercell of 64 atoms whose images lie 10.6 Å apart. There, at one mean-value k-point, away from Γ, VASP relaxed eleven defect structures with PBEsol, and then, with r²SCAN, the best at each charge that the defect held. A relaxation stops, often at its first step in the second functional, once it is predicted to gain under 4 meV more in the first or 8 meV in the second, and that gain is counted. One that runs out of steps may have up to 50 meV left. The size correction (after Kumagai and Oba) uses a static permittivity of 10.1 to 11.1 by axis, from our DFT code's perturbation theory with r²SCAN. That functional gives this crystal a direct gap of only 0.48 eV, so the permittivity is a rough one, from a coarse k-mesh that avoids the points of high symmetry. Of two sites it is on the one that is lowest at a charge of +1, by 0.03 eV in PBEsol. Its other charges were started only there, and on another site its levels may differ.", "VASP then ran HSE06 on two of the defect's structures and on the perfect cell, with the atoms held. Those are the states that were stable in r²SCAN or might become so, and the hybrid hasn't tested any other charge. The valence-band top is the perfect cell's highest level, moved by r²SCAN's step from its k-point to the true top, and the gap of 1.6 eV is HSE06's by our DFT code.", "As the Fermi level rises through the gap, the defect's charge goes from +1 to 0. (+1/0) is shallow: no deeper state of its electron was found, and a hydrogen-like model with a calculated band mass of 0.13 free-electron masses binds it by roughly 0.017 eV. No negative state was found to be stable in the gap.", "Counting from the valence-band top, the study from r²SCAN's energies, in the same gap, has (+1/0) shallow, about 0.017 eV from the conduction-band bottom by a hydrogen-like model.", "At a charge of +1, it has 2 Zn at 2.16 Å and 2 Cd at 2.36 Å, where O had 2 Zn at 1.97 Å and 2 Cd at 2.19 Å.", "In HSE06 some of the charge is in a band at a charge of 0, so that state is left out.", "At a charge of −1 the extra electrons spread widely from each of the search's usual starting structures that settled in PBEsol, whose conduction band lies too low. So four distorted starting structures were relaxed again at a k-point where that band lies 0.91 eV higher. None gave a settled structure with those electrons localised in the gap. A DX centre isn't ruled out.", "These further numbers aren't settled. A state at a charge of 0 isn't counted, since some of the charge is in a band. If it is counted, then by HSE06's own states, at +1 and 0, (+1/0) lies 0.57 eV inside the conduction band. The energy of so spread an electron depends on the cell. At its one k-point, the perfect crystal's lowest empty level lies 0.95 eV above the conduction-band bottom, and the electron gains up to 0.15 eV by exchange with itself.", "The remaining notes are on the crystal's structure and ground state.", "Learned potentials relaxed some other structures of this formula and put them higher, and DFT didn't calculate them, so one may still be lower."], "on_the_method": {"known_error": "Twenty donors' levels were 0.13 eV from measured ones on average, but the eight deeper than 0.1 eV were 0.3 off and the worst 1.2."}}, "run_times": {"this_property": ["Our DFT code, r²SCAN single point (16 atoms, 48 k-points): 11 s on 4 vCPUs (AMD EPYC).", "Our DFT code, HSE06 single point (16 atoms, 90 k-points): 1.8 min on 16 vCPUs (AMD EPYC).", "Our DFT code, r²SCAN single point with band energies (16 atoms, 108 k-points, bands at 4 k-points): 20 s on 4 vCPUs (AMD EPYC).", "Our DFT code, r²SCAN DFPT permittivity and Born charges with their ground state (16 atoms, 32 k-points): 2.6 min on 16 vCPUs (AMD EPYC).", "Our DFT code, r²SCAN DFPT Γ-point phonons with their ground state (16 atoms, 32 k-points): 14 min on 16 vCPUs (AMD EPYC).", "pydefect, finite-size charge corrections, 11 runs: 2 s each on 4 vCPUs, summing to 22 s.", "Its runs, timed or not, include those on the perfect crystal, and the semilocal search for the defect's structures."]}}